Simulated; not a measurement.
{"formula": "NaLi3Ti2O6", "space_group": "C2/m", "property": "refractive index and optical absorption", "method": {"name": "r²SCAN by independent particles, moved to HSE06's gap, without excitons, local fields, phonons or spin–orbit coupling", "program": "dft", "known_error": "In our tests on 54 crystals with direct gaps over 1.2 eV, it missed the refractive index measured below the gap by 3% on average, while Abbe numbers were about a quarter too high, and absorption near the edge was often only half the measured."}, "notes": ["The onsets share the error of HSE06's gap. In our tests on 35 oxides of early transition metals to which it gave over 4 eV, HSE06's gap was always wider than the measured one, mostly an edge of absorption, by 1.0 eV on average.", "Coordinates of k are in the reciprocal axes of the conventional cell.", "The remaining notes are on the crystal's structure and ground state.", "In a wide-gap oxide of Ti, V, Nb, Ta, Mo or W, the gap in r²SCAN is typically 0 to 15% below the measured edge of absorption, by our tests."], "structure": {"cell": {"a": 5.096, "b": 8.9, "c": 5.327, "beta": 110.77}, "sites": [["Na", "2a", 0, 0, 0], ["Li", "2d", 0, 0.5, 0.5], ["Li", "4g", 0, 0.3367, 0], ["Ti", "4h", 0, 0.1677, 0.5], ["O", "4i", 0.2307, 0, 0.7133], ["O", "8j", 0.2405, 0.1845, 0.28]], "relaxed_in": "r²SCAN", "starting_structure": "a calculated one from the Open Quantum Materials Database"}, "values": {"refractive_index_at_long_wavelengths": 2.02, "electronic_permittivity": 4.08, "refractive_index_at_589_nm": 2.07, "refractive_index_at_589_nm_by_polarisation": {"nearly perpendicular to the ab plane": 1.98, "along b": 2.11, "at 6° from a": 2.13}, "birefringence_at_long_wavelengths": 0.128, "birefringence_at_589_nm": 0.145, "abbe_number": 27, "onset_of_direct_absorption_at_1_per_μm_eV": 5.09, "onset_above_band_gap_eV": 0.3, "onset_of_direct_absorption_at_10_per_μm_eV": 5.17, "direct_absorption_at_589_nm_per_μm": 0, "efficiency_of_an_ideal_solar_cell_0.5_μm_thick_by_direct_absorption_percent": 0.0}, "ground_state": {"method": "r²SCAN", "program": "dft", "energy_above_hull_meV_per_atom": 19, "magnetic_order": "none"}, "notes_on_the_results": {"notes": ["Every transition is moved up by 1.21 eV, which makes the least direct gap 4.95 eV, as in HSE06. The band gap in HSE06 is 4.79 eV, and without phonons nothing is absorbed between the two.", "The transition across r²SCAN's least direct gap, at the zone-boundary point k = (0, 1, 0), is forbidden or nearly so: its Kane energy 2|p|²/m is under 0.01 eV. The first transition at that point whose mean Kane energy is 1 eV or more lies 1.00 eV higher.", "The polarisations' onsets lie close together: their spread, from where one reaches 1 per μm to where all do, is 0.05 eV.", "Up to 12 eV, the mean ε₂, smoothed by 0.1 eV, has peaks of 7.6 at 6.0 eV, 9.6 at 8.6 eV and 2.6 at 11.1 eV."]}, "run_times": {"this_property": ["HSE06 single point with band energies (12 atoms, 60 k-points, bands at 4 k-points): 11 s on 16 vCPUs (Intel Xeon).", "r²SCAN single point with independent-particle optics (12 atoms, 180 k-points, 78 bands, k·p interpolation between the k-points): 70 s on 4 vCPUs (Intel Xeon).", "r²SCAN single point with independent-particle optics (12 atoms, 180 k-points, 1 k-point for the optics, 29 empty bands): 21 s on 4 vCPUs (Intel Xeon).", "Together these used 9.0 vCPU-minutes."]}}